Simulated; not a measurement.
{"title": "Ligand swap with a co-reactant, on α-cristobalite SiO₂(101) with 4.9 single silanols per nm²: first Sb(OEt)₃ binds at O–H and loses OEt as EtOH; and in this step Te(SiMe₃)₂ binds to the grafted group, whose OEt leaves with one SiMe₃", "sort": "ligand swap with a co-reactant", "process": "Steps of this sort occur in a co-reactant's half-cycle of atomic layer deposition. These molecules and this surface are one of many combinations that were calculated for comparison, and need not be a working process.", "equation": "O–Sb(OEt)₂* + Te(SiMe₃)₂ → O–Sb(OEt)(Te(SiMe₃))* + SiMe₃(OEt)", "notation": "A star marks what is bound to the surface. The atoms before a grafted atom count the surface's hydrogens that its ligands have taken, and it may be bonded to more. OEt is ethoxo and SiMe₃ is trimethylsilyl.", "surface": "α-cristobalite SiO₂(101) with 4.9 single silanols per nm², carrying the product of O–H* + Sb(OEt)₃ → O–Sb(OEt)₂* + EtOH. Its Sb atom is bonded to one O of the face's own", "molecules": ["Sb(OEt)₃, triethoxoantimony", "Te(SiMe₃)₂, bis(trimethylsilyl)tellurium"], "series": [{"series": "on α-cristobalite SiO₂(101) with 4.9 single silanols per nm²: first M(OEt)₃ binds at O–H and loses OEt as EtOH; and in this step Te(SiMe₃)₂ binds to the grafted group, whose OEt leaves with one SiMe₃", "what_changes": "the central atom M", "here": "Sb"}, {"series": "on α-cristobalite SiO₂(101) with 4.9 single silanols per nm²: first SbL₃ binds at O–H and loses L as HL; and in this step Te(SiMe₃)₂ binds to the grafted group, whose L leaves with one SiMe₃", "what_changes": "the ligand L", "here": "OEt"}, {"series": "on α-cristobalite SiO₂(101) with 4.9 single silanols per nm²: first Sb(OEt)₃ binds at O–H and loses OEt as EtOH; and in this step a molecule binds to the grafted group, whose OEt leaves with one SiMe₃", "what_changes": "the molecule", "here": "Te(SiMe₃)₂"}], "method": {"slab": "The slab was cut from the bulk crystal, with two sheets of tetrahedra. Its lowest layers are held at the bulk's places, and their cut bonds are capped with H. Its top was annealed with the learned potential PET-MAD-S 1.6, and r²SCAN+rVV10 then chose among several forms. The cell has r²SCAN+rVV10's own lattice constants. For this record DFT relaxed all but the 40 held atoms of the slab's 128 (Si₃₂SbC₄H₂₅O₆₆), in a periodic cell of 12.86 by 12.86 Å at 99° (1.63 nm²) that is 27.5 Å high.", "dft": "Plane-wave PAW DFT in our DFT code, with a cutoff of 540 eV (around which the plane waves fade out), the Γ point alone, Gaussian smearing of 0.01 eV and a dipole correction. Each gas is one molecule in a box, at the same cutoff. Structures were converged on r²SCAN+rVV10's own forces, to 0.03 eV/Å unless a doubt says otherwise, by our optimiser, in which a learned potential only chooses the next point. Each energy is then a single point with a search for lower electronic states, magnetic ones included. The values in HSE06-D3(BJ), rev-vdW-DF2, RPBE and ωB97M-V are such single points on r²SCAN+rVV10's structures, and not those methods' own minima or saddles. RPBE has no dispersion term, so can put a state that dispersion binds, as it does a large adsorbed molecule, far too high.", "search": "Paths were searched with the potential PET-MAD (PET-MAD-S 1.6, learned from r²SCAN without spin), with D3(BJ) added. From 2 choices of reacting atoms it relaxed 224 poses with the bonds half made, tried to climb from 33 of them to saddles, and drove the bonds from 20 other starts, and found 33 paths, repeats included. A second learned potential made 184 further searches for saddles and relaxed 200 poses of the adsorbed gas. 5 of the lowest paths were then tried in DFT. The record gives one that runs downhill from the gas if there is one, and otherwise the lowest, preferring those without side reactions. Each saddle has a negative curvature in DFT, and was followed down on both sides. A lower path, or another reaction altogether, may exist. Any barrier between the gas and the path's start wasn't searched for in DFT.", "zero_point_terms": "They are harmonic, from the vibrations of 11 atoms at and around the reacting bonds, with all the others held. Each is for r²SCAN+rVV10's own states, and needn't suit a method whose value is between others. None is given for a value whose free molecule isn't wholly among those atoms. ", "warnings": "The optimiser's points go through the program's interface for dynamics, which can warn of a trajectory's energy whenever the search jumps to an unrelated structure. A real change of electronic state at a given structure shows against its single point, and is then listed as a doubt."}, "known_errors": ["This sort of step hasn't been checked against measurements. Where 17 of our saddles' energies from the gas were set against experiments, mostly for small molecules on silicon and metals, r²SCAN+rVV10 was off by 0.38 eV on average (70% of their mean size), and too low in 16. On the same structures the error was 0.30 eV (55%) in rev-vdW-DF2, 0.28 eV (51%) in RPBE.", "In 97 random steps of this kind, searched with one potential, a second search with twice the tries found a path more than 0.1 eV lower, or one with no barrier, in 16, where barriers averaged 0.9 eV. Three slower ones hadn't ended, and neither search can find a mechanism that wasn't among its routes.", "On our structures, mostly of non-metals, VASP's single points repeated 133 of r²SCAN+rVV10's barriers to 0.008 eV on average (1% of their mean size), and 159 reaction energies to 0.012 eV (1%). A finer k-mesh moved such values by under 0.01 eV on average (under 1%), and by 0.17 eV at most.", "Energies are electronic ones, extrapolated to no smearing, with no zero-point, thermal or entropy terms and no spin–orbit coupling. They hold for this slab and coverage, and the slab's size wasn't varied for this case."], "doubts": ["Some of these results are doubtful; see the notes after them."], "reacting_bonds": {"site_and_mechanism": "through a ring of four atoms", "bonds_to_form": ["Sb112–Te129", "Si131–O123"], "bonds_to_break": ["Te129–Si131"], "bonds_free_to_break_or_stay": ["Sb112–O123"]}, "outcome": "One saddle was found on the path.", "values": [{"quantity": "barrier", "definition": "The energy of the saddle less that of the adsorbed complex. The path itself starts 0.05 eV above the latter, and no barrier between those two was calculated.", "eV": {"r²SCAN+rVV10": 0.87, "HSE06-D3(BJ)": 0.93, "rev-vdW-DF2": 0.88, "RPBE": 1.27, "ωB97M-V": 0.95}, "agreement": "The slab's 4 methods with dispersion span 0.08 eV, or 9% of r²SCAN+rVV10's value.", "zero_point_term_to_add_eV": {"r²SCAN+rVV10": -0.01}}, {"quantity": "saddle's energy from the gas", "definition": "The energy of the saddle less that of the reactants apart. It's negative where the saddle lies below the gas's level.", "eV": {"r²SCAN+rVV10": 0.09, "HSE06-D3(BJ)": 0.0, "rev-vdW-DF2": 0.14, "RPBE": 1.68, "ωB97M-V": 0.1}, "agreement": "The slab's 4 methods with dispersion span 0.14 eV. RPBE, without dispersion, has the same sign as r²SCAN+rVV10."}, {"quantity": "reverse barrier", "definition": "The energy of the saddle less that of the path's end.", "eV": {"r²SCAN+rVV10": 0.84, "HSE06-D3(BJ)": 0.84, "rev-vdW-DF2": 0.8, "RPBE": 0.87, "ωB97M-V": 0.85}, "agreement": "The slab's 4 methods with dispersion span 0.05 eV, or 6% of r²SCAN+rVV10's value.", "zero_point_term_to_add_eV": {"r²SCAN+rVV10": -0.02}}, {"quantity": "largest rise", "definition": "Each method's own largest rise from one state to a later one, between the reactants and the products, among the states that it calculated. In r²SCAN+rVV10 it's from the adsorbed complex to the saddle.", "eV": {"r²SCAN+rVV10": 0.87, "HSE06-D3(BJ)": 0.93, "rev-vdW-DF2": 0.88, "RPBE": 1.68, "ωB97M-V": 0.95}, "agreement": "The slab's 4 methods with dispersion span 0.08 eV, or 9% of r²SCAN+rVV10's value.", "zero_point_term_to_add_eV": {"r²SCAN+rVV10": -0.01}}, {"quantity": "adsorption energy", "definition": "The energy of the adsorbed complex less that of the reactants apart. It's negative where the gas binds, before it reacts. Only places near the reacting sites were searched.", "eV": {"r²SCAN+rVV10": -0.78, "HSE06-D3(BJ)": -0.93, "rev-vdW-DF2": -0.74, "RPBE": 0.4, "ωB97M-V": -0.85}, "agreement": "The slab's 4 methods with dispersion agree on the sign, and span 0.19 eV, or 24% of r²SCAN+rVV10's value. RPBE, without dispersion, has the opposite sign to r²SCAN+rVV10."}, {"quantity": "reaction energy", "definition": "The energy of the products apart less that of the reactants apart. It's negative where the step releases energy. The surface after was relaxed from this path's end, and may not be in its lowest form.", "eV": {"r²SCAN+rVV10": -0.89, "HSE06-D3(BJ)": -0.96, "rev-vdW-DF2": -0.84, "RPBE": -0.65, "ωB97M-V": -0.87}, "agreement": "The slab's 4 methods with dispersion agree on the sign, and span 0.12 eV, or 13% of r²SCAN+rVV10's value. RPBE, without dispersion, has the same sign as r²SCAN+rVV10."}, {"quantity": "reaction energy before anything leaves", "definition": "The energy of the path's end less that of the reactants apart.", "eV": {"r²SCAN+rVV10": -0.75, "HSE06-D3(BJ)": -0.84, "rev-vdW-DF2": -0.66, "RPBE": 0.81, "ωB97M-V": -0.74}, "agreement": "The slab's 4 methods with dispersion agree on the sign, and span 0.18 eV, or 24% of r²SCAN+rVV10's value. RPBE, without dispersion, has the opposite sign to r²SCAN+rVV10."}, {"quantity": "desorption energy of what leaves", "definition": "The energy of the products apart less that of the path's end. It includes the surface's relaxation afterwards, and no barrier to it was searched for.", "eV": {"r²SCAN+rVV10": -0.14, "HSE06-D3(BJ)": -0.12, "rev-vdW-DF2": -0.18, "RPBE": -1.45, "ωB97M-V": -0.13}, "agreement": "The slab's 4 methods with dispersion agree on the sign, and span 0.06 eV, or 43% of r²SCAN+rVV10's value. RPBE, without dispersion, has the same sign as r²SCAN+rVV10."}], "notes": ["A separate search over sites and conformers found no product of this equation alone that lies more than 0.05 eV below this path's.", "No rate is given, since the barrier or the vibrations that were calculated don't support one."], "states": {"about": "All of these are r²SCAN+rVV10's, unless a key names another method. An atom's number is its place in the cell, and a bonded neighbour is any atom within about 1.3 times the sum of the covalent radii, which at a saddle can be a mere contact. Energies count from the surface before the step, with any arriving gas far away. An imaginary wavenumber is from DFT's curvature along a direction that the optimiser's model gave, so its size is a lower limit. A slab's gap and edges are those of the whole thin slab at its k-points, surface states and underside included, so they aren't the material's own. Where a molecule has no bound empty level, its LUMO is a state of its box. The dipole is the whole cell's, and is positive where its positive end is on top.", "in_order": [{"state": "the surface before the step", "is": "a minimum", "lengths_Å": {"Sb112–O123": 1.94}, "bonded_neighbours_Å": {"Sb112": "O123 1.94, O98 1.95, O115 1.98", "O123": "C122 1.43, Sb112 1.94"}, "bader_charges_e": {"Sb112": 1.97, "O123": -1.19}, "gap_eV": {"r²SCAN+rVV10": 5.04, "HSE06-D3(BJ)": 6.09}, "band_edges_from_the_vacuum_eV": {"r²SCAN+rVV10": {"highest_filled": -6.73, "lowest_empty": -1.69}, "HSE06-D3(BJ)": {"highest_filled": -7.54, "lowest_empty": -1.44}}, "dipole_e_Å": 0.18}, {"state": "the arriving gas", "is": "a molecule of Si₂C₆H₁₈Te", "lengths_Å": {"Te129–Si131": 2.52}, "bonded_neighbours_Å": {"Te129": "Si144 2.52, Si131 2.52", "Si131": "C133 1.87, C132 1.87, C130 1.87, Te129 2.52"}, "bader_charges_e": {"Te129": -0.95, "Si131": 2.63}, "homo_lumo_gap_eV": {"r²SCAN+rVV10": 4.72, "HSE06-D3(BJ)": 4.89}}, {"state": "the adsorbed complex", "is": "a minimum off the path, the lowest that was found with the gas whole, which may lie at another site", "energy_eV": -0.78, "lengths_Å": {"Te129–Si131": 2.53, "Te129–Sb112": 3.88, "H135–O88": 2.43}, "bonded_neighbours_Å": {"O88": "Si84 1.62, Si64 1.62", "Sb112": "O123 1.95, O98 1.97, O115 2.00", "Te129": "Si144 2.53, Si131 2.53", "Si131": "C132 1.87, C130 1.87, C133 1.87, Te129 2.53", "H135": "C130 1.09"}, "bader_charges_e": {"O88": -1.68, "Sb112": 1.96, "Te129": -0.94, "Si131": 2.65, "H135": 0.02, "sum over the atoms from the gas": 0.05}, "gap_eV": {"r²SCAN+rVV10": 3.4, "HSE06-D3(BJ)": 4.05}, "dipole_e_Å": -0.01}, {"state": "the path's start", "is": "a minimum", "energy_eV": -0.73, "lengths_Å": {"Sb112–Te129": 3.71, "Si131–O123": 3.63, "Te129–Si131": 2.54, "Sb112–O123": 1.95}}, {"state": "the saddle", "is": "a saddle", "energy_eV": 0.09, "lengths_Å": {"Sb112–Te129": 3.15, "Si131–O123": 2.0, "Te129–Si131": 2.85, "Sb112–O123": 2.08}, "angles_deg": {"Si131–Te129–Sb112": 70, "O123–Sb112–Te129": 67, "Te129–Si131–O123": 75, "Sb112–O123–Si131": 114}, "imaginary_wavenumber_per_cm": 86, "bonded_neighbours_Å": {"Sb112": "O98 1.95, O115 2.04, O123 2.08, Te129 3.15", "O123": "C122 1.45, Si131 2.00, Sb112 2.08", "Te129": "Si144 2.53, Si131 2.85, Sb112 3.15", "Si131": "C132 1.88, C130 1.89, C133 1.90, O123 2.00, Te129 2.85"}, "bader_charges_e": {"Sb112": 1.87, "O123": -1.3, "Te129": -0.78, "Si131": 2.71}, "gap_eV": {"r²SCAN+rVV10": 3.47, "HSE06-D3(BJ)": 4.07}, "dipole_e_Å": 0.32}, {"state": "the path's end", "is": "a minimum", "energy_eV": -0.75, "lengths_Å": {"Sb112–Te129": 2.98, "Si131–O123": 1.7, "Te129–Si131": 4.2, "Sb112–O123": 2.33}, "bonded_neighbours_Å": {"Sb112": "O98 1.95, O115 2.08, O123 2.33, Te129 2.98", "O123": "C122 1.46, Si131 1.70, Sb112 2.33", "Te129": "Si144 2.52, Sb112 2.98", "Si131": "O123 1.70, C133 1.86, C132 1.86, C130 1.86"}, "bader_charges_e": {"Sb112": 1.71, "O123": -1.39, "Te129": -0.81, "Si131": 3.03}, "gap_eV": {"r²SCAN+rVV10": 2.45, "HSE06-D3(BJ)": 3.05}, "dipole_e_Å": 0.71}, {"state": "the surface after the step", "is": "a minimum", "lengths_Å": {"Sb112–Te129": 2.76}, "bonded_neighbours_Å": {"Sb112": "O98 1.95, O115 1.98, Te129 2.76", "Te129": "Si144 2.54, Sb112 2.76"}, "bader_charges_e": {"Sb112": 1.52, "Te129": -0.68}, "gap_eV": {"r²SCAN+rVV10": 3.54, "HSE06-D3(BJ)": 4.16}, "band_edges_from_the_vacuum_eV": {"r²SCAN+rVV10": {"highest_filled": -5.46, "lowest_empty": -1.92}, "HSE06-D3(BJ)": {"highest_filled": -5.82, "lowest_empty": -1.67}}, "dipole_e_Å": 0.34}, {"state": "the leaving gas", "is": "a molecule of SiC₅H₁₄O", "lengths_Å": {"Si131–O123": 1.65}, "bonded_neighbours_Å": {"O123": "C122 1.42, Si131 1.65", "Si131": "O123 1.65, C130 1.86, C133 1.87, C132 1.87"}, "bader_charges_e": {"O123": -1.42, "Si131": 3.05}, "homo_lumo_gap_eV": {"r²SCAN+rVV10": 6.22, "HSE06-D3(BJ)": 6.65}}]}, "structures": {"about": "Positions in Å of the reacting groups and the atoms that hold them, with the vacuum along +z. The slab is periodic in its plane, so two bonded atoms may be printed a cell apart. The minima and saddles are r²SCAN+rVV10's.", "the path's start": "O98 1.24 11.27 13.91; Sb112 2.13 11.21 15.65; O115 2.48 13.17 15.43; C121 -1.68 11.39 15.64; C122 -0.59 12.28 16.19; O123 0.51 11.49 16.69; H124 -2.09 10.74 16.42; H125 -1.29 10.76 14.85; H126 -2.50 11.99 15.24; H127 -0.24 12.97 15.42; H128 -0.95 12.88 17.03; Te129 0.54 7.94 16.40; C130 -1.29 9.65 18.98; Si131 0.24 8.58 18.83; C132 1.71 9.55 19.44; C133 -0.02 7.04 19.87; H134 -1.13 10.61 18.48; H135 -2.17 9.18 18.56; H136 -1.48 9.85 20.04; H137 1.61 9.76 20.51; H138 1.76 10.51 18.92; H139 2.66 9.03 19.29; H140 0.84 6.38 19.88; H141 -0.89 6.48 19.51; H142 -0.22 7.34 20.90; C143 3.00 5.65 15.22; Si144 2.08 5.96 16.81; C145 3.35 6.37 18.13; C146 1.08 4.46 17.28; H147 3.62 6.50 14.95; H148 2.34 5.43 14.38; H149 3.65 4.78 15.36; H150 3.95 7.22 17.83; H151 2.91 6.58 19.11; H152 4.02 5.51 18.24; H153 0.30 4.27 16.54; H154 1.74 3.58 17.31; H155 0.60 4.56 18.25", "the saddle": "O98 1.25 11.29 13.87; Sb112 2.20 11.09 15.56; O115 2.37 13.11 15.48; C121 -1.74 11.39 15.66; C122 -0.59 12.23 16.14; O123 0.48 11.43 16.70; H124 -2.19 10.82 16.47; H125 -1.43 10.69 14.89; H126 -2.51 12.04 15.24; H127 -0.16 12.79 15.31; H128 -0.89 12.95 16.91; Te129 0.49 8.47 16.03; C130 -0.85 11.50 19.05; Si131 0.29 10.21 18.28; C132 2.04 10.54 18.88; C133 -0.32 8.69 19.26; H134 -0.48 12.52 18.94; H135 -1.88 11.47 18.68; H136 -0.91 11.27 20.12; H137 2.04 10.41 19.97; H138 2.36 11.57 18.68; H139 2.79 9.86 18.48; H140 0.33 7.83 19.13; H141 -1.32 8.40 18.93; H142 -0.38 8.94 20.32; C143 2.84 5.80 15.40; Si144 1.87 6.50 16.83; C145 3.09 7.02 18.16; C146 0.69 5.21 17.50; H147 3.57 6.52 15.03; H148 2.20 5.51 14.56; H149 3.37 4.90 15.74; H150 3.81 7.74 17.76; H151 2.62 7.45 19.04; H152 3.65 6.13 18.48; H153 -0.04 4.93 16.74; H154 1.25 4.31 17.78; H155 0.15 5.56 18.38", "the path's end": "O98 1.25 11.30 13.83; Sb112 1.96 10.99 15.62; O115 2.21 13.05 15.55; C121 -2.30 11.88 15.91; C122 -0.92 12.48 15.78; O123 0.04 11.81 16.65; H124 -2.74 12.07 16.89; H125 -2.28 10.80 15.74; H126 -2.95 12.34 15.16; H127 -0.54 12.37 14.77; H128 -0.91 13.54 16.04; Te129 0.18 8.61 15.81; C130 -0.41 13.73 18.73; Si131 -0.04 11.95 18.35; C132 1.64 11.45 18.96; C133 -1.32 10.80 19.06; H134 0.30 14.40 18.24; H135 -1.42 14.03 18.42; H136 -0.34 13.91 19.81; H137 1.65 11.54 20.05; H138 2.45 12.08 18.58; H139 1.86 10.41 18.73; H140 -1.19 9.80 18.64; H141 -2.34 11.12 18.89; H142 -1.17 10.73 20.15; C143 2.83 6.06 15.46; Si144 1.76 6.90 16.75; C145 2.89 7.70 18.02; C146 0.69 5.61 17.59; H147 3.50 6.78 14.98; H148 2.23 5.58 14.69; H149 3.45 5.30 15.95; H150 3.47 8.52 17.59; H151 2.32 8.09 18.86; H152 3.60 6.96 18.41; H153 0.01 5.16 16.87; H154 1.32 4.82 18.01; H155 0.10 6.04 18.40"}, "notes_on_the_results": {"doubts": ["The products apart lie below the path's end, so the surface or the molecule has rearranged, and the desorption energy is no plain binding energy."]}, "run_times": ["search for the lowest product with the learned potential PET-MAD and D3(BJ), 2 runs (137 to 155 atoms): 652 to 1,193 s each on 16 vCPUs (AMD EPYC, Intel Xeon).", "first guesses at the step's saddles with the learned potential PET-MAD and D3(BJ), 2 runs (137 to 155 atoms): 549 to 704 s each on 16 vCPUs (AMD EPYC).", "relaxations with a learned potential, and not DFT, 3 runs (128 to 155 atoms): 44 to 67 s each on one shared H100.", "checks of the proposed structures with the learned potential PET-MAD and D3(BJ), 3 runs (137 to 155 atoms): 57 to 755 s each on 8 vCPUs (AMD EPYC, Intel Xeon).", "r²SCAN+rVV10 relaxation in our DFT code, with the learned potential PET-MAD choosing the steps, 15 runs (112 to 155 atoms): 32 to 413 s each on 16 vCPUs (AMD EPYC, Intel Xeon).", "r²SCAN+rVV10 single point in our DFT code, with a search for lower electronic states, 18 runs (112 to 155 atoms): 43 to 177 s each on 16 vCPUs (AMD EPYC, Intel Xeon, Intel Xeon 6975P-C, Intel Xeon Platinum 8488C).", "r²SCAN+rVV10 relaxation of a molecule in our DFT code, with the learned potential PET-MAD choosing the steps, 2 runs (25 to 27 atoms): 63 to 86 s each on 16 vCPUs (Intel Xeon).", "r²SCAN+rVV10 single point of a molecule in our DFT code, with a search for lower electronic states, 2 runs (25 to 27 atoms): 50 to 55 s each on 16 vCPUs (Intel Xeon, Intel Xeon Platinum 8488C).", "search for the step's paths with the learned potential PET-MAD and D3(BJ) (155 atoms): 10,334 s on 16 vCPUs (AMD EPYC).", "searches for saddles and their ends with a learned potential, and not DFT, 3 runs (155 atoms): 39 to 479 s each on one shared H100.", "turning groups about their bonds, with no energies: 3 s on 4 vCPUs (AMD EPYC).", "r²SCAN+rVV10 search for saddles and their ends in our DFT code, with the learned potential PET-MAD choosing the steps (155 atoms): 1,262 s on 16 vCPUs (Intel Xeon).", "r²SCAN+rVV10 relaxation of a molecule in our DFT code, with the learned potential PET-MAD choosing the steps (21 atoms): 50 s on 8 vCPUs (AMD EPYC).", "r²SCAN+rVV10 single point of a molecule in our DFT code, with a search for lower electronic states (21 atoms): 127 s on 8 vCPUs (Intel Xeon).", "rev-vdW-DF2 single point of a molecule in our DFT code, with a search for lower electronic states (27 atoms): 33 s on 16 vCPUs (Intel Xeon).", "RPBE single point of a molecule in our DFT code, with a search for lower electronic states (27 atoms): 37 s on 16 vCPUs (Intel Xeon).", "HSE06-D3(BJ) single point of a molecule in our DFT code, with a search for lower electronic states, 2 runs (21 to 27 atoms): 28 to 59 s each on 16 vCPUs (AMD EPYC).", "ωB97M-V single point of a molecule in our DFT code, with a search for lower electronic states, 2 runs (21 to 27 atoms): 96 to 193 s each on 16 vCPUs (AMD EPYC, Intel Xeon).", "rev-vdW-DF2 single point of a molecule in our DFT code, with a search for lower electronic states (21 atoms): 47 s on 8 vCPUs (Intel Xeon).", "RPBE single point of a molecule in our DFT code, with a search for lower electronic states (21 atoms): 25 s on 8 vCPUs (Intel Xeon).", "rev-vdW-DF2 single point in our DFT code, with a search for lower electronic states (128 atoms): 74 s on 16 vCPUs (Intel Xeon).", "RPBE single point in our DFT code, with a search for lower electronic states (128 atoms): 38 s on 16 vCPUs (AMD EPYC).", "HSE06-D3(BJ) single point in our DFT code, with a search for lower electronic states (128 atoms): 215 s on 16 vCPUs (AMD EPYC).", "ωB97M-V single point in our DFT code, with a search for lower electronic states (128 atoms): 1,709 s on 16 vCPUs (Intel Xeon).", "rev-vdW-DF2 single points on 4 structures in our DFT code, with a search for lower electronic states (155 atoms): 239 s on 16 vCPUs (AMD EPYC).", "RPBE single points on 4 structures in our DFT code, with a search for lower electronic states (155 atoms): 360 s on 16 vCPUs (Intel Xeon).", "HSE06-D3(BJ) single points on 4 structures in our DFT code, with a search for lower electronic states (155 atoms): 977 s on 16 vCPUs (AMD EPYC).", "ωB97M-V single points on 4 structures in our DFT code, with a search for lower electronic states (155 atoms): 2,605 s on 16 vCPUs (AMD EPYC).", "r²SCAN+rVV10 force constants by finite differences in our DFT code, 6 runs (27 to 155 atoms): 341 to 925 s each on 16 vCPUs (AMD EPYC, Intel Xeon).", "r²SCAN+rVV10 force constants by finite differences in our DFT code (21 atoms): 382 s on 8 vCPUs (Intel Xeon)."]}